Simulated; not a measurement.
{"formula": "Ba2Au7Sb", "space_group": "P-4m2", "property": "Mössbauer parameters", "of": {"nucleus": "197Au"}, "method": {"name": "r²SCAN", "program": "dft", "known_error": "Those of linear gold(I) were 11 to 38% too small, and those of square-planar gold(III) up to 1.9 mm/s off, most of all where the measured one is near zero."}, "notes": ["Spin–orbit coupling is left out, which can move the gradients at and beside Au and Sb. In our tests it moved some heavy elements' by next to nothing, and Bi's in Bi₂Se₃ by over half.", "Where the asymmetry is near 1, the signs and Vzz's axis say little.", "The line was fitted to shifts from −1.47 to +2.45 mm/s, so one outside that range may be further off."], "caution": "The crystal's structure or ground state is in some doubt; see the notes after the results.", "structure": {"cell": {"a": 4.543, "c": 12.01}, "sites": [["Ba", "2g", 0, 0.5, 0.2386], ["Au", "1a", 0, 0, 0], ["Au", "1b", 0.5, 0.5, 0], ["Au", "1c", 0.5, 0.5, 0.5], ["Au", "2g", 0, 0.5, 0.6406], ["Au", "2g", 0, 0.5, 0.8634], ["Sb", "1d", 0, 0, 0.5]], "relaxed_in": "r²SCAN", "starting_structure": "a calculated one from the Alexandria database"}, "values": {"sites": {"Au1": {"isomer_shift_mm_per_s": null, "quadrupole_splitting_mm_per_s": 1.11, "Vzz_1e21_V_per_m2": 10.4, "asymmetry": 0, "Vzz_axis": "along c"}, "Au2": {"isomer_shift_mm_per_s": null, "quadrupole_splitting_mm_per_s": 1.14, "Vzz_1e21_V_per_m2": 10.7, "asymmetry": 0, "Vzz_axis": "along c"}, "Au3": {"isomer_shift_mm_per_s": null, "quadrupole_splitting_mm_per_s": 1.1, "Vzz_1e21_V_per_m2": 10.4, "asymmetry": 0, "Vzz_axis": "along c"}, "Au4": {"isomer_shift_mm_per_s": null, "quadrupole_splitting_mm_per_s": -2.75, "Vzz_1e21_V_per_m2": -23.5, "asymmetry": 0.81, "Vzz_axis": "along c (towards a neighbouring Au)"}, "Au5": {"isomer_shift_mm_per_s": null, "quadrupole_splitting_mm_per_s": -2.66, "Vzz_1e21_V_per_m2": -25.0, "asymmetry": 0.1, "Vzz_axis": "along c (towards a neighbouring Au)"}}}, "ground_state": {"method": "r²SCAN", "program": "dft", "energy_above_hull_meV_per_atom": 85, "magnetic_order": "none"}, "notes_on_the_results": {"notes": ["The parameters are for atoms at rest. Velocities are for the γ ray of 77.3 keV. The splitting has the sign of eQVzz, for the ground level's tabulated quadrupole moment Q of +547 mb (Stone, IAEA, INDC(NDS)-0833, 2021). A site's number counts its element's sites in the structure's order.", "At Au1 the isomer shift comes out as +2.69 mm/s.", "At Au2 the isomer shift comes out as +2.31 mm/s.", "At Au3 the isomer shift comes out as +1.42 mm/s.", "At Au4 the isomer shift comes out as +2.90 mm/s.", "At Au5 the isomer shift comes out as +3.55 mm/s.", "By Löwdin's projections in the DFT code, Au2's d orbitals hold 9.79 electrons, and dxy + dx²−y² − (dxz + dyz)/2 − dz² is +0.01, with z along the axis of Vzz; Au4's d orbitals hold 9.71 electrons, and dxy + dx²−y² − (dxz + dyz)/2 − dz² is −0.01, with z along the axis of Vzz; Au5's d orbitals hold 9.73 electrons, and dxy + dx²−y² − (dxz + dyz)/2 − dz² is +0.01, with z along the axis of Vzz. These counts move charge from anions to cations, so they compare only between sites with like neighbours, and to about 0.03 electron. A positive imbalance makes Vzz more positive, but uneven p orbitals, which aren't counted, often outweigh it.", "The isomer shift is against a source in Pt, from the density at the nucleus by a straight line that is fitted to the measured shifts of 12 sites. It misses those by nearly a fifth of their range, so the shift isn't given as a value.", "The remaining notes are on the crystal's structure and ground state.", "Started from a learned potential's guess instead, DFT relaxes the crystal into another form, with space group P-4m2 and 25.32 Å³ per atom, which is 3 meV per atom lower."]}, "run_times": {"this_property": ["r²SCAN single point with electric field gradients (10 atoms, 1,620 k-points): 3.0 min on 4 vCPUs (Intel Xeon).", "r²SCAN single point with electric field gradients on a coarser k-mesh as a check (10 atoms, 768 k-points): 52 s on 4 vCPUs (Intel Xeon).", "r²SCAN single point (10 atoms, 384 k-points): 68 s on 4 vCPUs (Intel Xeon).", "Together these used 20 vCPU-minutes."]}}